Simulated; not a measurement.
{"formula": "CePd2Ga3", "space_group": "P6/mmm", "property": "a calculation that gave no result", "of": {"calculation": "magnetocrystalline anisotropy", "settings": {"functional": "r2SCAN", "self-consistent": false}}, "method": {"name": "magnetocrystalline anisotropy, for the crystal as relaxed in r²SCAN", "program": "dft"}, "notes": ["The remaining notes are on the crystal's structure and ground state.", "r²SCAN leaves the 4f electron of trivalent Ce at the Fermi level, which can make an insulator a metal. A partly filled 4f shell has several states in r²SCAN, and a calculation can end in one that is up to 0.1 eV per atom above the lowest.", "r²SCAN can give a metal moments that are too large, or that the real one lacks, and can choose the wrong order."], "caution": "The crystal's structure or ground state is in some doubt; see the notes after the results.", "structure": {"cell": {"a": 5.382, "c": 4.29}, "sites": [["Ce", "1a", 0, 0, 0], ["Pd", "2c", "1/3", "2/3", 0], ["Ga", "3g", 0.5, 0, 0.5]], "relaxed_in": "r²SCAN", "starting_structure": "a measured one from the Crystallography Open Database"}, "ground_state": {"method": "r²SCAN", "program": "dft", "energy_above_hull_meV_per_atom": 13, "magnetic_order": "antiferromagnetic", "kind_of_order_is_decided_in_this_method": false}, "notes_on_the_results": {"notes": ["The anisotropy is not settled, since the spins' response to spin–orbit coupling could not be solved.", "The remaining notes are on the crystal's structure and ground state.", "The magnetic order is undecided, since the lowest states are too close to rank with confidence."]}, "run_times": {"this_calculation": ["r²SCAN single point with force-theorem magnetic anisotropy, stopped by an error (12 atoms, 256 k-points, spin-polarised): 59 s on 16 vCPUs (AMD EPYC)."]}}